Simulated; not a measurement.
{"series": "Conductors on both sides of one sheet of 2H-MoS2", "what_changes": "the conductor, and with it the match of the lattices", "about": "These values are gathered from the members' own records, and the series may have further members that aren't given here. A pair of members is compared in the methods that have both. The methods disagree on it if two put it in opposite orders, each by more than any stated margin, and it's otherwise too close to tell if one is within that margin. Signs are counted likewise. A percentage is null where the mean size is within the margin. Agreement between methods doesn't show that they're right.", "quantities": [{"quantity": "the specific resistance at 300 K, in fΩ m²", "methods_and_checks": ["Landauer transmission at zero bias between perfect leads, by plane-wave DFT, with every method on one structure. The value is 1/G − (1/G₁ + 1/G₂)/2, where G₁ and G₂ are the ballistic conductances of the two leads alone. This method missed its lab check. On sharp joins of 27 pairs of elemental metals, the main method differed from the resistances measured in cold, mostly sputtered multilayers by a factor of 1.8 on average, with 16 too high, and several off by over threefold. A magnet counted by a quarter of the sum of its two spins' resistances. Without the 4 pairs that mix most in those samples the mean factor was 1.6. Where two pairs' measurements differ by over 75%, it ordered them rightly 83% of the time. Through a layer of h-BN it was many orders of magnitude under the one measurement, whose transferred sheet may not have been in clean contact. We found no usable measurement for a conducting liner, a residue or a compound's join."], "members": [{"member": "Cu(111)", "note": "19:12:19 cells of Cu:MoS2:Cu, with their closest rows 7° apart and strains of up to 0.1%.", "r²SCAN": 2.29, "PBEsol": 2.54, "LAK": 2.0}, {"member": "Ir(111)", "note": "4:3:4 cells of Ir:MoS2:Ir, with their closest rows 30° apart and strains of up to 0.7%.", "r²SCAN": 1.84, "PBEsol": 1.8, "LAK": 1.87, "PBEsol+SOC": 1.78}, {"member": "Mo(110)", "note": "6:5:6 cells of Mo:MoS2:Mo, with their closest rows 19° apart and strains of up to 1.5%. Other forms, in r²SCAN: 2.03 (0.02 J/m² higher).", "r²SCAN": 2.26, "PBEsol": 2.09, "LAK": 2.44}, {"member": "NiAl(110)", "note": "9:12:9 cells of NiAl:MoS2:NiAl, with their closest rows 14° apart and strains of up to 1.7%.", "r²SCAN": 2.75, "PBEsol": 2.84, "LAK": 2.68}, {"member": "Rh(111)", "note": "4:3:4 cells of Rh:MoS2:Rh, with their closest rows 30° apart and strains of up to 1.3%.", "r²SCAN": 1.82, "PBEsol": 1.76, "LAK": 1.82}, {"member": "Ru(0001)", "note": "4:3:4 cells of Ru:MoS2:Ru, with their closest rows 30° apart and strains of up to 1.0%.", "r²SCAN": 1.93, "PBEsol": 1.88, "LAK": 1.96}, {"member": "W(110)", "note": "6:5:6 cells of W:MoS2:W, with their closest rows 19° apart and strains of up to 1.2%. Other forms, in r²SCAN: 3.51 (0.02 J/m² higher).", "r²SCAN": 3.28, "PBEsol": 3.03, "LAK": 3.61, "PBEsol+SOC": 3.37}], "agreement": {"margin": 0.02, "all methods": {"on_each_member's_sign": {"agree": 7, "disagree": 0}, "on_each_pair's_order": {"agree": 19, "disagree": 1, "too_close_to_tell": 1}}, "PBEsol against r²SCAN": {"on_each_member's_sign": {"agree": 7, "disagree": 0}, "on_each_pair's_order": {"agree": 20, "disagree": 0, "too_close_to_tell": 1}, "mean_difference": -0.0329, "mean_absolute_difference_as_percent_of_the_mean_size": 5.6, "mean_absolute_difference_in_changes_between_members_as_percent_of_their_mean_size": 31.1}, "LAK against r²SCAN": {"on_each_member's_sign": {"agree": 7, "disagree": 0}, "on_each_pair's_order": {"agree": 19, "disagree": 1, "too_close_to_tell": 1}, "mean_difference": 0.03, "mean_absolute_difference_as_percent_of_the_mean_size": 5.8, "mean_absolute_difference_in_changes_between_members_as_percent_of_their_mean_size": 36.4}, "PBEsol+SOC against r²SCAN": {"on_each_member's_sign": {"agree": 2, "disagree": 0}, "on_each_pair's_order": {"agree": 1, "disagree": 0}, "mean_difference": 0.015, "mean_absolute_difference_as_percent_of_the_mean_size": 2.9, "mean_absolute_difference_in_changes_between_members_as_percent_of_their_mean_size": 10.4}}}, {"quantity": "the work of adhesion (the least, where several interfaces were parted), in J/m²", "methods_and_checks": ["Plane-wave DFT, at 0 K, with the other methods as single points. Works of adhesion missed our lab check, on 12 similar pairs, nearly all with Cu. Clean cells at 0 K differed from the measurements, most of which were made hot, by 99% of their size on average (10 too high)."], "members": [{"member": "Cu(111)", "note": "19:12:19 cells of Cu:MoS2:Cu, with their closest rows 7° apart and strains of up to 0.1%.", "r²SCAN+rVV10": 1.05, "rev-vdW-DF2": 0.84, "vdW-DF-cx": 1.01}, {"member": "Ir(111)", "note": "4:3:4 cells of Ir:MoS2:Ir, with their closest rows 30° apart and strains of up to 0.7%.", "r²SCAN+rVV10": 1.55, "rev-vdW-DF2": 1.31, "vdW-DF-cx": 1.53}, {"member": "Mo(110)", "note": "6:5:6 cells of Mo:MoS2:Mo, with their closest rows 19° apart and strains of up to 1.5%.", "r²SCAN+rVV10": 1.93, "rev-vdW-DF2": 1.75, "vdW-DF-cx": 1.97}, {"member": "NiAl(110)", "note": "9:12:9 cells of NiAl:MoS2:NiAl, with their closest rows 14° apart and strains of up to 1.7%.", "r²SCAN+rVV10": 0.7, "rev-vdW-DF2": 0.64, "vdW-DF-cx": 0.79}, {"member": "Rh(111)", "note": "4:3:4 cells of Rh:MoS2:Rh, with their closest rows 30° apart and strains of up to 1.3%.", "r²SCAN+rVV10": 1.72, "rev-vdW-DF2": 1.49, "vdW-DF-cx": 1.72}, {"member": "Ru(0001)", "note": "4:3:4 cells of Ru:MoS2:Ru, with their closest rows 30° apart and strains of up to 1.0%.", "r²SCAN+rVV10": 1.88, "rev-vdW-DF2": 1.65, "vdW-DF-cx": 1.88}, {"member": "W(110)", "note": "6:5:6 cells of W:MoS2:W, with their closest rows 19° apart and strains of up to 1.2%.", "r²SCAN+rVV10": 1.95, "rev-vdW-DF2": 1.73, "vdW-DF-cx": 1.96}], "agreement": {"margin": 0.05, "all methods": {"on_each_member's_sign": {"agree": 7, "disagree": 0}, "on_each_pair's_order": {"agree": 19, "disagree": 0, "too_close_to_tell": 2}}, "rev-vdW-DF2 against r²SCAN+rVV10": {"on_each_member's_sign": {"agree": 7, "disagree": 0}, "on_each_pair's_order": {"agree": 19, "disagree": 0, "too_close_to_tell": 2}, "mean_difference": -0.196, "mean_absolute_difference_as_percent_of_the_mean_size": 12.7, "mean_absolute_difference_in_changes_between_members_as_percent_of_their_mean_size": 11.3}, "vdW-DF-cx against r²SCAN+rVV10": {"on_each_member's_sign": {"agree": 7, "disagree": 0}, "on_each_pair's_order": {"agree": 19, "disagree": 0, "too_close_to_tell": 2}, "mean_difference": 0.0114, "mean_absolute_difference_as_percent_of_the_mean_size": 1.9, "mean_absolute_difference_in_changes_between_members_as_percent_of_their_mean_size": 8.9}}}]}